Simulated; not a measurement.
{"formula": "BaIr2Si2", "space_group": "P2_1/c", "property": "vacancy", "of": {"defect": "Ir vacancy", "site": ["Ir", "4e", 0.1377, 0.6671, 0.6705], "charge": 0}, "method": {"name": "r²SCAN supercell, relaxed in a fixed cell", "program": "dft", "known_error": "In 25 pure metals the vacancy's energy was 0.3 eV from the measured one on average and up to 1.1 eV off; no alloy or metallic compound was checked, and of magnetic compounds only two oxides, whose O vacancies were 0.3 and 0.9 eV too high."}, "notes": ["It is in a supercell of 60 atoms that repeats every 10.2 Å.", "In the compound the chemical potential of Ir is at most its element's, and wherever it is lower, the vacancy costs less by as much.", "An element's sites are numbered in the order in which the structure lists them.", "The values leave out spin–orbit coupling."], "values": {"formation_energy_with_its_atom_put_in_its_element_eV": 2.6, "the_same_with_no_atom_moved_eV": 2.84, "element_as": "fcc Ir (space group Fm-3m)", "change_of_net_moment_muB": 0.0}, "structure": {"cell": {"a": 7.922, "b": 6.726, "c": 7.725, "beta": 91.83}, "sites": [["Ba", "4e", 0.2345, 0.1175, 0.497], ["Ir", "4e", 0.1377, 0.6671, 0.6705], ["Ir", "4e", 0.3788, 0.6046, 0.3858], ["Si", "4e", 0.0736, 0.5801, 0.3718], ["Si", "4e", 0.4366, 0.6489, 0.6864]], "relaxed_in": "r²SCAN", "starting_structure": "a calculated one from the Materials Project"}, "ground_state": {"method": "r²SCAN", "program": "dft", "energy_above_hull_meV_per_atom": 0, "magnetic_order": "none"}, "notes_on_the_results": {"notes": ["Of the sites that DFT relaxed, the cheapest is Ir1.", "Relaxing moves the nearest atoms: 4 Si by between 0.04 Å inwards and 0.10 Å outwards.", "A learned potential (PET-OMat) gave DFT its first guesses, and found no other low minimum by pushing the atoms around this vacancy. Also relaxed: Ir2, 0.66 eV higher (its largest move is Si's 0.21 Å). That comparison is only on the relaxation's coarser k-points."]}, "run_times": {"this_property": ["The learned potential PET-OMat, relaxations of a supercell with a vacancy (59 atoms, 2 defect positions): 54 s on 16 vCPUs (AMD EPYC).", "r²SCAN relaxation in a fixed cell, 3 runs (18 k-points): from 72 s (59 atoms, 4 steps) to 2.1 min (59 atoms, 7 steps) on 16 vCPUs (Intel Xeon), summing to 4.6 min.", "r²SCAN single point, 8 runs: from 54 s (20 atoms, 432 k-points) to 4.5 min (59 atoms, 144 k-points) on 16 vCPUs, summing to 16 min.", "r²SCAN single point (20 atoms, 54 k-points): 27 s on 4 vCPUs (Intel Xeon).", "Together these used 5.7 vCPU-hours.", "Its runs, timed or not, include those on the perfect crystal, but not any shared ones behind its element's energy."]}}